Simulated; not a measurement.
{"step": "C2H5* → C2H4* + H*", "face": "tetragonal MoSi₂(110)", "about": "Part of a network of reactions for the thermal atomic layer deposition of MoSi2 on itself. The slab was cut from the crystal at rev-vdW-DF2's lattice (a = 3.215, c = 7.867 Å), and is 6.8 Å thick, with its lowest 50% of atoms held and Mo and Si outermost. In rev-vdW-DF2 its surface energy is 8% above that of the lowest face that was tried, (112), at chemical potentials midway between those of the film's equilibria with its two neighbouring solids. In rev-vdW-DF2's tests of this slab with Cl, CO and an adatom, a finer k-mesh than the energies' moved an energy of adsorption by up to 0.005 eV (0.2%), a wider cell (where the site was the same) by 0.007 eV (0.3%), and more held layers by 0.04 eV (2.1%), where the percentages are of those energies' mean size. The film is taken to be this form of the crystal, though it may grow in another, or be amorphous.", "method": "Plane-wave PAW DFT in our DFT code. rev-vdW-DF2 made the structures and vibrations, from starts that learned potentials proposed, and r²SCAN+rVV10, optB88-vdW and RPBE are single points on those structures. optB88-vdW is close kin to rev-vdW-DF2, so their agreement shows little, and RPBE has no dispersion, so it binds large fragments too weakly. A star marks what is adsorbed. Each fragment is alone in its cell on a clean face, where a film that grows is crowded and rough. Energies are electronic, with no zero-point energy unless they say so. The slab is Mo28Si56, with its lowest 42 atoms held, in a cell of 1.25 nm² by 25 Å, with a dipole correction. Its k-mesh is 2×2 shifted for structures and 3×3 for energies, which are extrapolated from a Gaussian smearing of 0.2 eV. Each energy had a search for lower electronic states. rev-vdW-DF2's also tested for a magnet, and the other methods have spin only where it found one. Wavenumbers are with the slab held still, so by the reduced mass the stretch of a bond to one of its atoms is too low, by up to about half where that atom is much the lighter. Reactants and products are each at their lowest found, and apart, from runs that aren't among those timed here. Atoms count as bonded within 1.22 times the sum of their covalent radii plus 0.1 Å, and hollows of different stacking aren't told apart.", "search": "The learned potential PET-MAD began 18 scans and 40 guesses with the bonds half made, and refined the lowest, which it also tried at 24 other places. Another learned potential climbed from 32 copies of the lowest tops. DFT tried 2 of the lowest paths, and a lower one may exist. Moves between sites and conformers are taken to be faster than the step. One calculator jumped between all these structures, which is the likely cause of any warning on its trajectory's energy.", "known_errors": ["Against 15 barriers of small molecules on Ru, Rh, Ir and NiAl, derived from measurements (three are those of functionals that match molecular beams, one of them RPBE), the mean absolute error was 0.41 eV (46% of the mean size) in rev-vdW-DF2, 0.50 (55%) in r²SCAN+rVV10, 0.35 (39%) in optB88-vdW and 0.16 (18%) in RPBE. On average rev-vdW-DF2 put the 7 from the gas 0.56 eV (77%) too low, the 5 splittings on the surface 0.29 eV (31%) too low and the 3 recombinations 0.28 eV (22%) too high. In rev-vdW-DF2, 29 differences between them of over 0.2 eV (0.87 on average) were 58% off, and 86% had the right sign. So rev-vdW-DF2 missed our pass mark (0.2 eV and 25%, with differences under 50% off and 85% right in sign). RPBE met it. Trends between faces are barely tested. No measured case had a halogen, a precursor or a large ligand, or was on Mo or a silicide.", "A random 162 steps were searched again on PET-MAD alone, about three times as hard and from another seed. In rev-vdW-DF2 its top was over 0.1 eV lower (about 14% of a typical barrier) in 24, and that much higher in 11. Only 10 of the lower ones were converged saddles that lead to the products, and those were at most 0.5 eV lower.", "As a test of the program alone, VASP made r²SCAN+rVV10 single points on the same structures for 1099 steps of smaller fragments without spin. Its barriers differed from our DFT code's by a mean 0.004 eV (0.6% of their mean size), and by at most 0.03."], "outcome": "The top is a saddle that was converged on DFT's forces, with a negative curvature along its mode. DFT relaxations from its two sides gave the structures before and after it. Those could stop at 0.05 eV/Å, so either may be a shelf and no true minimum.", "top_above_the_reactants_eV": {"rev-vdW-DF2": 0.56, "r²SCAN+rVV10": 0.62, "optB88-vdW": 0.68, "RPBE": 0.74, "range": "0.18 eV, 28% of their mean size (0.12 eV without RPBE)"}, "reaction_energy_eV": {"rev-vdW-DF2": -0.15, "r²SCAN+rVV10": -0.23, "optB88-vdW": 0.0, "RPBE": 0.22, "range": "0.45 eV, 300% of their mean size (0.23 eV without RPBE)", "signs": "differ, but only by RPBE's"}, "rates": {"about": "By transition-state theory, at kT/h over the highest in free energy of the top and the two sides, with no tunnelling, diffusion or count of equivalent paths. Where two fragments meet, a constant is per site, and is to be multiplied by both coverages. The adsorbate's atoms vibrate harmonically on a rigid slab, with imaginary modes and those under 50 cm⁻¹ raised to that, which understates the entropy of what is loosely bound.", "°C": [200, 300, 400], "forward": {"rev-vdW-DF2_zero_point_change_to_the_top_eV": -0.1, "rev-vdW-DF2_prefactor_over_the_top_at_300_°C_per_s": "3.5e+12", "log10_rate_constant_per_s": {"rev-vdW-DF2": [7.6, 8.5, 9.1], "r²SCAN+rVV10": [7.0, 8.0, 8.7], "optB88-vdW": [6.3, 7.5, 8.2], "RPBE": [5.6, 6.9, 7.7], "range": [2.0, 1.6, 1.4], "range_without_RPBE": [1.3, 1.0, 0.9]}}, "backward": {"rev-vdW-DF2_zero_point_change_to_the_top_eV": 0.09, "rev-vdW-DF2_prefactor_over_the_top_at_300_°C_per_s": "1.7e+13", "log10_rate_constant_per_s": {"rev-vdW-DF2": [4.7, 6.2, 7.3], "r²SCAN+rVV10": [3.2, 5.0, 6.2], "optB88-vdW": [5.0, 6.5, 7.5], "RPBE": [6.7, 7.8, 8.7], "range": [3.5, 2.8, 2.5], "range_without_RPBE": [1.8, 1.5, 1.3]}}}, "in_rev-vdW-DF2": {"apart": {"C2H5*": "C to 1 Si", "C2H4*": "C to 1 Mo and 1 Si (×2); H to 1 Mo (×2)", "H*": "H to 1 Mo"}, "along_the_path": {"before": {"eV_against_the_top_on_the_structures_mesh": -0.32, "parting_C4–H7_Å": 1.18, "bonded": "C to 1 Mo (×2); H to 1 Mo"}, "top": {"eV_against_the_top_on_the_structures_mesh": 0.0, "parting_C4–H7_Å": 2.05, "bonded": "C to 1 Mo (×2); H to 1 Mo and 1 Si"}, "after": {"eV_against_the_top_on_the_structures_mesh": -0.24, "parting_C4–H7_Å": 2.42, "bonded": "C to 1 Mo (×2); H to 1 Mo and 1 Si"}}, "at_the_top": {"bonds_to_the_slab_Å": {"C1–Mo(s)": [2.48], "C4–Mo(s)": [2.4], "H7–Si(s)": [1.67], "H7–Mo(s)": [1.8]}, "own_bonds_Å": {"C1–H2": 1.09, "C1–H3": 1.1, "C1–C4": 1.4, "C4–H5": 1.09, "C4–H6": 1.09}, "bader_charge_e": -0.71, "bader_charges_e": {"C1": -0.18, "H2": 0.03, "H3": 0.02, "C4": -0.15, "H5": 0.03, "H6": 0.04, "H7": -0.51}, "work_function_eV": {"clean": 4.45, "with_it": 4.23}, "d_band_centre_of_the_bonded_atoms_when_clean_eV": -0.11, "largest_move_of_a_slab_atom_Å": 0.17, "wavenumbers_cm-1": "76i 93 124 230 403 491 653 812 859 894 946 1179 1197 1264 1394 1421 1465 2975 3020 3078 3106", "structure_Å": "C1 0.00 0.00 2.23; H2 -0.97 -0.40 2.52; H3 0.82 -0.72 2.31; C4 0.29 1.36 2.42; H5 1.32 1.68 2.57; H6 -0.46 1.99 2.90; H7 -0.61 2.61 1.06; Mo(s) -0.16 1.19 0.06; Si(s) -1.04 3.81 -0.02"}}, "run_times": ["a search for a fragment's poses with the learned potential PET-MAD (91 atoms): 164 s on 16 vCPUs (AMD EPYC).", "a search for a step's saddles with the learned potential PET-MAD (91 atoms): 1,305 s on 16 vCPUs (AMD EPYC).", "rev-vdW-DF2 search for a saddle and its ends in our DFT code, with the learned potential PET-MAD choosing the steps (91 atoms): 700 s on 16 vCPUs (AMD EPYC).", "rev-vdW-DF2 relaxation of a slab in our DFT code (84 atoms): 23 s on 16 vCPUs (AMD EPYC).", "rev-vdW-DF2 single point on a slab in our DFT code, with a search for lower electronic states, 3 runs (84 to 91 atoms): 23 to 463 s each on 16 vCPUs (AMD EPYC).", "r²SCAN+rVV10 single point on a slab in our DFT code, with a search for lower electronic states, 2 runs (84 to 91 atoms): 89 to 292 s each on 16 vCPUs (AMD EPYC, Intel Xeon).", "optB88-vdW single point on a slab in our DFT code, with a search for lower electronic states, 2 runs (84 to 91 atoms): 34 to 129 s each on 16 vCPUs (AMD EPYC, Intel Xeon).", "RPBE single point on a slab in our DFT code, with a search for lower electronic states, 2 runs (84 to 91 atoms): 33 to 37 s each on 16 vCPUs (AMD EPYC).", "searches for saddles and their ends with a learned potential, and not DFT (91 atoms): 22 s on one shared H100.", "rev-vdW-DF2 force constants of an adsorbate by finite differences in our DFT code, 2 runs (91 atoms): 293 to 543 s each on 16 vCPUs (AMD EPYC, Intel Xeon)."]}